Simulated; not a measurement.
{"formula": "TlGaCl4", "space_group": "Pnma", "property": "phonon spectrum", "method": {"name": "harmonic phonons by finite displacements in r²SCAN+rVV10", "program": "Our DFT code for the forces and phonopy 4.13 for the interpolation, with our own scripts for the force constants and sums", "known_error": "In our tests of r²SCAN, 11 of 136 crystals with a measured structure had an imaginary mode, and in 7 crystals whose lowest mode was at 20i to 73i cm⁻¹, VASP's lay within 9 cm⁻¹ of it."}, "notes": ["The force constants are from frozen waves at 8 distinct wavevectors, on a superlattice that is at least 13 Å across.", "The LO–TO splitting is from Born charges and ε∞ found by perturbation theory in our DFT code with r²SCAN.", "The optical frequencies at Γ are without the shift of the longitudinal modes.", "The zone's boundary is listed only where a wave doubles the cell.", "The dispersion's lines are in the reciprocal axes of the conventional cell, and run from Γ up to the wave that doubles the primitive cell. A point with * is interpolated, which is least sure for the lowest branches, and can make a real mode imaginary. At ζ = 0 the longitudinal modes have their shift for that direction.", "A negative frequency is an imaginary one.", "Wavevectors q are in the reciprocal axes of the conventional cell.", "The vibrations are calculated without spin–orbit coupling, which can shift them with such heavy atoms.", "The remaining notes are on the crystal's structure and ground state.", "Without spin–orbit coupling, the gap in r²SCAN+rVV10 of a halide of Tl or Pb is typically about 10% too narrow.", "With spin–orbit coupling a gap in r²SCAN+rVV10 is usually too narrow, so it needn't be nearer the real one than the gap without."], "caution": "Some of these results are doubtful; see the notes after them.", "structure": {"cell": {"a": 10.564, "b": 6.959, "c": 9.275}, "sites": [["Tl", "4c", 0.1923, 0.25, 0.2113], ["Ga", "4c", 0.066, 0.25, 0.6869], ["Cl", "4c", 0.2409, 0.25, 0.5625], ["Cl", "4c", 0.3971, 0.25, 0.9471], ["Cl", "8d", 0.0675, -0.0016, 0.8275]], "relaxed_in": "r²SCAN+rVV10", "starting_structure": "a calculated one from the Materials Project"}, "values": {"has_imaginary_modes": true, "most_imaginary_frequency_cm-1": -22, "most_imaginary_at": "Γ", "highest_frequency_cm-1": 401, "optical_frequencies_at_gamma_cm-1": [-22, -17, -15, -11, 13, 18, 23, 25, 31, 35, 37, 38, 42, 44, 47, 49, 53, 54, 55, 55, 55, 56, 59, 60, 66, 67, 69, 71, 75, 77, 81, 83, 91, 115, 116, 120, 120, 123, 125, 126, 130, 130, 135, 145, 148, 150, 150, 151, 155, 156, 158, 168, 173, 346, 347, 350, 352, 360, 362, 367, 368, 370, 370, 378, 380, 381, 383, 388, 393], "highest_longitudinal_frequency_at_gamma_cm-1": 401, "frequencies_at_zone_boundary_cm-1": {"q = (1/2, 0, 1/2)": [-20, -20, -9, -9, 20, 20, 22, 22, 28, 28, 32, 32, 36, 36, 37, 37, 39, 39, 48, 48, 55, 55, 59, 59, 59, 59, 62, 62, 64, 64, 77, 77, 81, 81, 86, 86, 113, 113, 121, 121, 123, 123, 124, 124, 141, 141, 141, 141, 154, 154, 154, 154, 165, 165, 169, 169, 347, 347, 350, 350, 361, 361, 368, 368, 375, 375, 375, 375, 382, 382, 398, 398], "q = (1/2, 0, 0)": [-19, -19, 4, 4, 13, 13, 16, 16, 16, 16, 34, 34, 38, 38, 40, 40, 43, 43, 47, 47, 53, 53, 55, 55, 56, 56, 69, 69, 70, 70, 72, 72, 80, 80, 90, 90, 117, 117, 120, 120, 123, 123, 125, 125, 134, 134, 146, 146, 150, 150, 156, 156, 162, 162, 173, 173, 346, 346, 351, 351, 361, 361, 368, 368, 370, 370, 381, 381, 382, 382, 398, 398], "q = (0, 0, 1/2)": [-17, -17, -13, -13, 12, 12, 23, 23, 26, 26, 28, 28, 37, 37, 38, 38, 47, 47, 50, 50, 52, 52, 59, 59, 60, 60, 63, 63, 64, 64, 72, 72, 75, 75, 91, 91, 112, 112, 120, 120, 126, 126, 128, 128, 140, 140, 142, 142, 152, 152, 155, 155, 158, 158, 171, 171, 347, 347, 350, 350, 361, 361, 368, 368, 374, 374, 379, 379, 386, 386, 392, 392], "q = (0, 1/2, 1/2)": [-9, -9, -8, -8, 19, 19, 23, 23, 30, 30, 34, 34, 36, 36, 38, 38, 47, 47, 48, 48, 57, 57, 57, 57, 65, 65, 72, 72, 76, 76, 78, 78, 88, 88, 89, 89, 113, 113, 116, 116, 119, 119, 132, 132, 142, 142, 145, 145, 148, 148, 151, 151, 158, 158, 162, 162, 346, 346, 347, 347, 367, 367, 369, 369, 370, 370, 382, 382, 384, 384, 394, 394], "q = (0, 1/2, 0)": [-8, -8, 3, 3, 18, 18, 23, 23, 26, 26, 34, 34, 36, 36, 40, 40, 46, 46, 52, 52, 53, 53, 53, 53, 62, 62, 72, 72, 79, 79, 83, 83, 86, 86, 90, 90, 112, 112, 118, 118, 121, 121, 134, 134, 142, 142, 143, 143, 148, 148, 150, 150, 158, 158, 161, 161, 346, 346, 346, 346, 367, 367, 368, 368, 377, 377, 377, 377, 389, 389, 390, 390], "q = (1/2, 1/2, 0)": [7, 7, 7, 7, 22, 22, 22, 22, 31, 31, 31, 31, 33, 33, 33, 33, 48, 48, 48, 48, 56, 56, 56, 56, 66, 66, 66, 66, 81, 81, 81, 81, 88, 88, 88, 88, 115, 115, 115, 115, 127, 127, 127, 127, 142, 142, 142, 142, 150, 150, 150, 150, 160, 160, 160, 160, 346, 346, 346, 346, 369, 369, 369, 369, 374, 374, 374, 374, 390, 390, 390, 390], "q = (1/2, 1/2, 1/2)": [11, 11, 11, 11, 21, 21, 21, 21, 30, 30, 30, 30, 39, 39, 39, 39, 43, 43, 43, 43, 56, 56, 56, 56, 67, 67, 67, 67, 80, 80, 80, 80, 89, 89, 89, 89, 115, 115, 115, 115, 127, 127, 127, 127, 143, 143, 143, 143, 148, 148, 148, 148, 161, 161, 161, 161, 346, 346, 346, 346, 367, 367, 367, 367, 375, 375, 375, 375, 390, 390, 390, 390]}, "dispersion_cm-1": {"(ζ, 0, 0)": {"ζ = 0": [-22, -17, -15, -11, 0, 0, 0, 16, 18, 23, 25, 31, 35, 37, 41, 42, 44, 47, 49, 53, 54, 55, 55, 55, 56, 60, 61, 66, 69, 71, 75, 77, 81, 82, 83, 91, 115, 116, 120, 120, 123, 125, 126, 130, 130, 135, 145, 148, 150, 150, 151, 155, 158, 168, 173, 174, 346, 347, 350, 352, 360, 362, 367, 368, 370, 370, 380, 381, 382, 388, 393, 401], "ζ = 1/4*": [-21, -18, -11, -7, 7, 8, 15, 17, 18, 21, 28, 30, 33, 39, 41, 44, 44, 46, 47, 51, 53, 54, 55, 55, 56, 58, 64, 68, 69, 70, 74, 75, 80, 82, 85, 92, 115, 117, 119, 121, 124, 124, 124, 128, 132, 135, 145, 148, 150, 150, 155, 156, 157, 167, 173, 173, 346, 347, 351, 351, 360, 361, 367, 369, 369, 371, 380, 381, 382, 385, 395, 400], "ζ = 1/2": [-19, -19, 4, 4, 13, 13, 16, 16, 16, 16, 34, 34, 38, 38, 40, 40, 43, 43, 47, 47, 53, 53, 55, 55, 56, 56, 69, 69, 70, 70, 72, 72, 80, 80, 90, 90, 117, 117, 120, 120, 123, 123, 125, 125, 134, 134, 146, 146, 150, 150, 156, 156, 162, 162, 173, 173, 346, 346, 351, 351, 361, 361, 368, 368, 370, 370, 381, 381, 382, 382, 398, 398]}, "(0, ζ, 0)": {"ζ = 0": [-17, -15, -11, 0, 0, 0, 5, 13, 18, 23, 25, 31, 35, 37, 38, 42, 44, 47, 49, 53, 54, 55, 55, 55, 59, 60, 66, 67, 69, 71, 72, 75, 77, 81, 83, 91, 115, 116, 120, 120, 123, 126, 126, 130, 130, 145, 147, 148, 150, 150, 151, 155, 156, 158, 168, 173, 346, 347, 350, 352, 362, 367, 368, 370, 370, 378, 380, 381, 383, 388, 388, 393], "ζ = 1/12*": [-17, -11, -11, -1, 5, 5, 10, 12, 20, 23, 25, 31, 35, 37, 39, 42, 44, 46, 48, 53, 53, 56, 56, 57, 59, 61, 65, 68, 69, 71, 73, 75, 78, 81, 83, 91, 115, 115, 120, 122, 124, 125, 125, 129, 131, 145, 147, 147, 150, 150, 152, 155, 156, 157, 168, 172, 345, 347, 350, 351, 362, 367, 368, 370, 370, 378, 380, 381, 384, 388, 388, 392], "ζ = 1/4*": [-15, -10, -7, 5, 12, 12, 21, 23, 24, 26, 30, 30, 32, 37, 42, 42, 46, 46, 46, 52, 54, 54, 57, 60, 61, 63, 65, 71, 74, 74, 76, 78, 82, 83, 83, 87, 113, 113, 118, 122, 122, 127, 128, 130, 136, 144, 144, 146, 148, 149, 153, 154, 154, 158, 165, 168, 345, 346, 349, 349, 364, 367, 368, 370, 372, 378, 378, 381, 386, 387, 390, 391], "ζ = 1/2": [-8, -8, 3, 3, 18, 18, 23, 23, 26, 26, 34, 34, 36, 36, 40, 40, 46, 46, 52, 52, 53, 53, 53, 53, 62, 62, 72, 72, 79, 79, 83, 83, 86, 86, 90, 90, 112, 112, 118, 118, 121, 121, 134, 134, 142, 142, 143, 143, 148, 148, 150, 150, 158, 158, 161, 161, 346, 346, 346, 346, 367, 367, 368, 368, 377, 377, 377, 377, 389, 389, 390, 390]}, "(0, 0, ζ)": {"ζ = 0": [-22, -17, -15, -11, 0, 0, 0, 13, 18, 25, 31, 32, 35, 37, 38, 42, 44, 47, 49, 54, 55, 55, 55, 56, 59, 60, 63, 66, 67, 69, 71, 75, 77, 81, 83, 91, 115, 120, 120, 120, 123, 125, 126, 130, 130, 135, 145, 148, 150, 151, 155, 156, 158, 158, 168, 173, 346, 347, 350, 352, 360, 362, 367, 370, 370, 378, 380, 381, 383, 388, 388, 396], "ζ = 1/8*": [-22, -15, -14, -12, 4, 6, 11, 14, 18, 25, 30, 32, 34, 38, 39, 42, 43, 47, 49, 53, 53, 55, 57, 57, 59, 61, 61, 66, 67, 67, 71, 76, 76, 79, 84, 92, 114, 118, 119, 122, 123, 125, 126, 129, 131, 136, 145, 147, 150, 151, 155, 156, 158, 158, 168, 172, 346, 347, 350, 352, 360, 362, 367, 369, 371, 377, 380, 381, 383, 388, 389, 395], "ζ = 1/4*": [-22, -14, -13, -13, 6, 13, 17, 18, 20, 26, 29, 31, 31, 37, 40, 40, 44, 48, 49, 50, 52, 55, 58, 59, 59, 60, 63, 63, 65, 67, 70, 75, 77, 77, 86, 93, 113, 115, 119, 122, 123, 126, 126, 129, 133, 138, 144, 146, 151, 152, 155, 155, 158, 158, 169, 172, 346, 348, 349, 352, 360, 362, 367, 369, 371, 377, 379, 380, 383, 388, 390, 394], "ζ = 1/2": [-17, -17, -13, -13, 12, 12, 23, 23, 26, 26, 28, 28, 37, 37, 38, 38, 47, 47, 50, 50, 52, 52, 59, 59, 60, 60, 63, 63, 64, 64, 72, 72, 75, 75, 91, 91, 112, 112, 120, 120, 126, 126, 128, 128, 140, 140, 142, 142, 152, 152, 155, 155, 158, 158, 171, 171, 347, 347, 350, 350, 361, 361, 368, 368, 374, 374, 379, 379, 386, 386, 392, 392]}}, "density_of_states": {"bin_width_cm-1": 20, "percent_of_modes": [6, 12, 13, 11, 5, 5, 8, 11, 4, 0, 0, 0, 0, 0, 0, 0, 0, 6, 10, 6], "percent_imaginary": 3.2}, "mean_frequency_cm-1": null, "zero_point_energy_meV_per_atom": null, "vibrational_entropy_J_per_K_mol_atoms": null, "isochoric_heat_capacity_J_per_K_mol_atoms": null}, "ground_state": {"method": "r²SCAN+rVV10", "program": "our DFT code", "energy_above_hull_meV_per_atom": 0, "magnetic_order": "none"}, "notes_on_the_results": {"notes": ["There are imaginary modes at 6 of the 8 wavevectors that were calculated. The lowest calculated mode is 22i cm⁻¹ at Γ. It has 69% of its kinetic energy on Cl and 25% on Tl. Cl moves furthest. So the crystal would probably distort at 0 K, unless zero-point motion prevents it. Heat can make such a structure stable, which harmonic phonons can't show.", "The sums over the modes don't count as values, since they need every mode to be real. With every imaginary mode, which is 3.2% of all, taken as a real one of the same size, the sums over the zone give a mean frequency of 144 cm⁻¹, a zero-point energy of 26.9 meV per atom, and at 298 K an entropy of 46.4 and a heat capacity of 23.4 J/(K·mol of atoms). The lowest gap in the spectrum runs from 93 to 111 cm⁻¹."]}, "run_times": {"this_property": ["Our DFT code, r²SCAN+rVV10 single point (24 atoms, 16 k-points): 23 s on 4 vCPUs (AMD EPYC).", "Our DFT code, r²SCAN+rVV10 single point, 92 runs: from 9 s (24 atoms, 16 k-points) to 35 s (48 atoms, 8 k-points) on 16 vCPUs, summing to 30 min.", "Our DFT code, r²SCAN DFPT permittivity and Born charges with their ground state (24 atoms, 16 k-points, further k-points of its own for the field's response): 33 s on 16 vCPUs (AMD EPYC).", "phonopy, phonon spectrum and thermal properties from given force constants (24 atoms): 5 s on 4 vCPUs (AMD EPYC).", "phonopy, phonon density of states from given force constants (24 atoms): 3 s on 4 vCPUs (AMD EPYC).", "phonopy, phonon dispersion from given force constants (24 atoms): 2 s on 4 vCPUs (AMD EPYC).", "Together these used 8.3 vCPU-hours."]}}